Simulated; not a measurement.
{"formula": "TeF4", "space_group": "P2_12_12_1", "property": "band gap under pressure", "method": {"name": "r²SCAN+rVV10, from cells of slightly less and more volume with the shape and atoms relaxed, at 0 K", "program": "dft", "known_error": "In our tests of r²SCAN on nine mostly stiff crystals without moments, the gap's dE/d ln V was on average 1.0 eV from the measured one and its dE/dP 7 meV per GPa, though a soft crystal's error per GPa can be many times that."}, "notes": ["Its molecules, chains or layers are only weakly bound to one another, so the modulus, and any slope per GPa, is rough.", "The slopes leave out spin–orbit coupling, which can change them.", "The remaining notes are on the crystal's structure and ground state.", "The gap of a halide in r²SCAN+rVV10 is typically 25 to 35% too narrow, by our tests.", "With spin–orbit coupling a gap in r²SCAN+rVV10 is usually too narrow, so it needn't be nearer the real one than the gap without."], "caution": "Some of these results are doubtful; see the notes after them.", "values": {"gap_slope_with_pressure_meV_per_GPa": -23.6, "gap_slope_with_log_volume_eV": 0.45, "least_direct_gap_slope_with_log_volume_eV": 0.65, "hydrostatic_bulk_modulus_GPa": 19.2}, "structure": {"cell": {"a": 4.894, "b": 6.444, "c": 8.974}, "sites": [["Te", "4a", 0.1484, -0.0064, 0.3707], ["F", "4a", 0.1214, 0.678, 0.252], ["F", "4a", 0.0099, 0.1161, 0.9391], ["F", "4a", 0.1641, 0.974, 0.6913], ["F", "4a", 0.2113, 0.745, 0.926]], "relaxed_in": "r²SCAN+rVV10", "starting_structure": "a measured one from the Crystallography Open Database"}, "ground_state": {"method": "r²SCAN+rVV10", "program": "dft", "energy_above_hull_meV_per_atom": 0, "band_gap_eV": 4.96, "band_gap_with_spin_orbit_eV": 4.8, "magnetic_order": "none"}, "notes_on_the_results": {"notes": ["With 2% less and more volume (steps of 0.02 in ln V), and the shape and atoms relaxed, the pressure changes by +0.43 and −0.34 GPa, which is a bulk modulus of 19.2 GPa. Each 1% of volume changes a by 0.56%, b by 0.04% and c by 0.39%.", "The r²SCAN+rVV10 gap changes by −10 meV when squeezed and by +8 meV when stretched, so dE/d ln V is 0.45 eV and dE/dP is −23.6 meV per GPa.", "The least direct gap changes by −14 meV when squeezed and by +12 meV when stretched, so its dE/d ln V is 0.65 eV and its dE/dP is −33.9 meV per GPa.", "A slope of under 1 eV in the volume is within the method's error, so even its sign is unsure.", "The remaining notes are on the crystal's structure and ground state.", "Its volume ends 12% smaller and its cell's a ends 9% shorter than in the measured structure from which it began. The calculation leaves out thermal and zero-point expansion."]}, "run_times": {"this_property": ["r²SCAN+rVV10 relaxation in a fixed cell, 8 runs (20 atoms, 144 k-points): from 15 s (1 step) to 43 s (7 steps) on 16 vCPUs (AMD EPYC), summing to 3.9 min.", "r²SCAN+rVV10 single point with band energies, 3 runs (20 atoms, 36 k-points): from 9 s to 13 s (both of those: bands at 46 k-points) on 16 vCPUs (AMD EPYC), summing to 33 s.", "Together these used 71 vCPU-minutes."]}}